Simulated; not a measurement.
{"fragment": "OH", "formula": "HO", "covered_by": "CH2CHCHCH2*, 2 in the cell, or 1.8 a nm²", "face": "Mo(110)", "about": "Part of a network of reactions for the thermal atomic layer deposition of Mo on itself. The slab was cut from the crystal at rev-vdW-DF2's lattice (a = 3.149 Å), and is 6.7 Å thick, with its lowest 50% of atoms held. In rev-vdW-DF2's tests of this slab with Cl, CO and an adatom, a finer k-mesh than the energies' moved an energy of adsorption by up to 0.03 eV (1.5%), a wider cell (where the site was the same) by 0.02 eV (0.8%), and more held layers by 0.02 eV (0.9%), where the percentages are of those energies' mean size. ", "method": "Plane-wave PAW DFT in our DFT code. rev-vdW-DF2 made the structures and vibrations, from starts that learned potentials proposed, and r²SCAN+rVV10, optB88-vdW and RPBE are single points on those structures. optB88-vdW is close kin to rev-vdW-DF2, so their agreement shows little. RPBE has no dispersion, so it binds large fragments too weakly, to the slab and to each other. A star marks what is adsorbed. Energies are electronic, with no zero-point energy unless they say so. PET-MAD ran with D3 dispersion. The slab is Mo64, with its lowest 32 atoms held, in a cell of 1.12 nm² by 22.5 Å, with a dipole correction. Its k-mesh is 2×2 shifted for structures and 3×3 for energies, which are extrapolated from a Gaussian smearing of 0.2 eV. Each energy had a search for lower electronic states. rev-vdW-DF2's also tested for a magnet, and the other methods have spin only where it found one. In a bond or a structure the slab's atoms are marked (s) and the layer's (l), and z is from the slab's highest atom under the layer alone. Atoms count as bonded within 1.22 times the sum of their covalent radii plus 0.1 Å, and hollows of different stacking aren't told apart. Wavenumbers are with the slab held still, so by the reduced mass the stretch of a bond to one of its atoms is too low, by up to about half where that atom is much the lighter. The layer is held still too, so the stretch of a heavy atom's bond to one of its light atoms can be several times too low. The layer's copies are spectators, and whatever the equation names is added to them. Every structure has that same count, which stay whole on the slab but are arranged anew, and its energy is taken against the layer alone, as its own search arranged it, which needn't be the lowest way. What is added can squeeze the spectators into the rest of a small cell, which can cost more than on a wide face at this coverage. Only a metal atom that is added, bare or in a complex, may bond to spectators, and not if one of its ligands is their like. Any other bond to one counts as another species, and so as another step. Whether such a layer would form, or last at a process's temperature, isn't tested here.", "the_layer_alone_in_rev-vdW-DF2": {"copies_by_their_bonds": {"C to 2 Mo (×4); H to 1 Mo": 1, "C to 1 Mo; C to 2 Mo (×2); C to 3 Mo; H to 1 Mo (×2)": 1}}, "known_errors": ["Against 9 binding energies of H, O and small molecules on Ru, Rh and Ir, derived from measurements, the mean absolute error was 0.33 eV (29% of the mean size) in rev-vdW-DF2, 0.49 (43%) in r²SCAN+rVV10, 0.33 (29%) in optB88-vdW and 0.29 (25%) in RPBE. In rev-vdW-DF2, all of them were too strong. RPBE's error is mostly that of NH₃ and two alkanes, which it binds too weakly or not at all. In rev-vdW-DF2, 7 differences between them of over 0.2 eV (0.61 on average) were 25% off, and 100% had the right sign. So rev-vdW-DF2 missed our pass mark (0.2 eV and 25%, with differences under 50% off and 85% right in sign). Trends between faces are barely tested. No measured case had a halogen, a precursor or a large ligand, or was on Mo or a compound.", "That check is of clean faces. Among spectators only two values were checked, water's binding among O on Ru and CO's barrier to burning among O on Rh (with 0.44 of a layer, against the measured 0.5), and the mean absolute error was 0.18 eV (20% of the mean size) in rev-vdW-DF2, 0.33 (37%) in r²SCAN+rVV10, 0.18 (21%) in optB88-vdW and 0.27 (30%) in RPBE. These are too few for a pass.", "A lower arrangement may exist. A fragment that is no step's reactant has seldom had such a start.", "Of 161 random states and tops on covered faces, a search twice as long from another seed found one lower by over 0.1 eV for 29 (18%), by 1.12 eV at most, and only a higher one for 25. It found one for 1 of the 2 that had none.", "In 14 random cases with no spin in the narrower cells, VASP's r²SCAN+rVV10 gave the saddles' heights over their two ends within 0.008 eV of this program's on average (1.0% of their mean size), and 0.04 eV at worst."], "search": "The learned potential PET-MAD relaxed 72 starts, and then 32 changes to the lowest. Some were set aside, as a spectator broke up (5 starts). Another learned potential relaxed the lowest again. DFT relaxed 5 of the proposed structures.", "reaction": "H2O(g) → OH* + 0.5 H2(g)", "its_energy_eV": {"covered": {"rev-vdW-DF2": -1.32, "r²SCAN+rVV10": -1.49, "optB88-vdW": -1.36, "RPBE": -0.72, "range": "0.77 eV, 63% of their mean size (0.17 eV without RPBE)", "signs": "agree"}, "clean": {"rev-vdW-DF2": -1.41, "r²SCAN+rVV10": -1.56, "optB88-vdW": -1.47, "RPBE": -0.88}}, "rise_from_the_clean_face_eV": {"rev-vdW-DF2": 0.1, "r²SCAN+rVV10": 0.07, "optB88-vdW": 0.11, "RPBE": 0.16, "range": "0.09 eV, 82% of their mean size (0.04 eV without RPBE)", "signs": "agree"}, "in_rev-vdW-DF2": {"bonded": "O to 3 Mo", "bonded_on_the_clean_face": "O to 3 Mo", "bonds_to_the_slab_Å": {"O1–Mo(s)": [2.11, 2.25, 2.27]}, "own_bonds_Å": {"O1–H2": 0.97}, "bader_charge_e": -0.64, "bader_charges_e": {"O1": -1.21, "H2": 0.57}, "work_function_eV": {"the_layer_alone": 3.87, "with_it": 3.57}, "wavenumbers_cm-1": "226 275 437 522 573 3619", "to_the_nearest_spectators_Å": ["O1–C(l) 2.92", "O1–H(l) 4.58"], "structure_Å": "O1 0.00 0.00 1.35; H2 -0.15 0.10 2.30; Mo(s) 1.56 0.71 -0.10; Mo(s) -0.24 -1.83 0.03; Mo(s) -1.31 0.77 -0.12; C(l) 1.45 -2.48 1.84; H(l) 3.09 3.04 2.84"}, "run_times": ["a search for a fragment's layers with the learned potential PET-MAD (114 atoms): 840 s on 16 vCPUs (AMD EPYC).", "anneals by molecular dynamics, and relaxations with a learned potential, and not DFT (84 atoms): 120 s on one shared H100.", "relaxations with a learned potential, and not DFT, 2 runs (84 to 86 atoms): 1 to 2 s each on one shared H100.", "rev-vdW-DF2 relaxation of a slab in our DFT code, 9 runs (84 to 86 atoms): 75 to 192 s each on 16 vCPUs (AMD EPYC, Intel Xeon).", "rev-vdW-DF2 single point on a slab in our DFT code, with a search for lower electronic states, 4 runs (84 to 86 atoms): 33 to 390 s each on 16 vCPUs (AMD EPYC).", "a search for a fragment's poses with the learned potential PET-MAD (66 atoms): 62 s on 16 vCPUs (AMD EPYC).", "a search for a fragment's poses among spectators with the learned potential PET-MAD (86 atoms): 284 s on 16 vCPUs (Intel Xeon).", "r²SCAN+rVV10 single point on a slab in our DFT code, with a search for lower electronic states, 2 runs (84 to 86 atoms): 133 to 206 s each on 16 vCPUs (AMD EPYC).", "optB88-vdW single point on a slab in our DFT code, with a search for lower electronic states, 2 runs (84 to 86 atoms): 70 to 98 s each on 16 vCPUs (AMD EPYC, Intel Xeon).", "RPBE single point on a slab in our DFT code, with a search for lower electronic states, 2 runs (84 to 86 atoms): 57 to 73 s each on 16 vCPUs (AMD EPYC, Intel Xeon).", "rev-vdW-DF2 force constants of an adsorbate by finite differences in our DFT code (86 atoms): 291 s on 16 vCPUs (Intel Xeon)."]}